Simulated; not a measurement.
{"formula": "Al3BC3", "space_group": "P6_3cm", "property": "point defect", "of": {"defect": "C on Al's site", "site": ["Al", "4b", "1/3", "2/3", 0.0288]}, "method": {"name": "r²SCAN supercell at one k-point, searched from several starting structures in PBEsol, corrected for its size, and set against HSE06's band edges", "program": "VASP 6.6.1, with our DFT code for the band edges and the permittivity, and pydefect 0.10.1 for the correction"}, "notes": ["The remaining notes are on the crystal's structure and ground state.", "The gap in r²SCAN is typically 20 to 30% too narrow, by our tests."], "caution": "Some of these results are doubtful; see the notes after them.", "values": {"host_band_gap_eV": 2.58, "stable_charges": [1, 0], "transition_levels": [{"charges": "+1/0", "above_valence_band_eV": 1.7, "below_conduction_band_eV": 0.87}], "formation_energy_with_fermi_level_at_valence_band_top_eV": {"+1": 3.35, "0": 5.05, "-1": 7.92}, "formation_energy_with_fermi_level_in_mid_gap_eV": 4.63, "growth_for_these_energies": {"favours_the_defect": "most", "chemical_potentials_from_elements_at_0_K_eV": {"C": 0.0, "Al": -0.46}, "in_equilibrium_with": ["elemental C", "solid B₄C from the Materials Project"]}, "opposite_growth": {"chemical_potentials_from_elements_at_0_K_eV": {"C": -0.27, "Al": -0.18}, "in_equilibrium_with": ["solid Al₄C₃ from the Materials Project", "solid Al₃BC from our own calculations"], "adds_to_formation_energy_eV": 0.55}, "unpaired_electrons": {"+1": 0, "0": 1}, "capture_of_a_carrier": {"charge_before": 0, "captures": "hole", "zero_phonon_line_eV": 1.7, "relaxation_energy_eV": 0.32, "mean_phonon_energy_meV": 90, "huang_rhys_factor": 3.5, "classical_barrier_to_nonradiative_capture_eV": 1.5, "emission_peak_if_radiative_eV": 1.38, "emission_width_at_300_K_eV": 0.41}}, "structure": {"cell": {"a": 5.901, "c": 15.854}, "sites": [["Al", "2a", 0, 0, 0], ["Al", "4b", "1/3", "2/3", 0.0288], ["Al", "6c", 0.3201, 0, 0.1442], ["Al", "6c", 0.3474, 0, 0.8894], ["B", "2a", 0, 0, 0.2767], ["B", "4b", "1/3", "2/3", 0.2608], ["C", "2a", 0, 0, 0.186], ["C", "2a", 0, 0, 0.3665], ["C", "4b", "1/3", "2/3", 0.1702], ["C", "4b", "1/3", "2/3", 0.3512], ["C", "6c", 0.3331, 0, 0.0169]], "relaxed_in": "r²SCAN", "starting_structure": "a calculated one from the Alexandria database"}, "ground_state": {"method": "r²SCAN", "program": "our DFT code", "energy_above_hull_meV_per_atom": 0, "magnetic_order": "none"}, "notes_on_the_results": {"notes": ["Charges from +1 to −1 were calculated, in a supercell of 126 atoms whose images lie 10.2 Å apart. There, at one mean-value k-point, away from Γ, VASP relaxed twelve defect structures with PBEsol, and then, with r²SCAN, the best at each charge that the defect held. A relaxation stops, often at its first step in the second functional, once it is predicted to gain under 4 meV more in the first or 8 meV in the second, and that gain is counted. One that runs out of steps may have up to 50 meV left. The size correction (after Kumagai and Oba) uses a static permittivity of 8.8 to 16.7 by axis. Of three sites it is on the one that is lowest at a charge of +1, by 0.86 and 0.89 eV in PBEsol. Its other charges were started only there, and on another site its levels may differ. Of the four sites that Al has, only three were calculated.", "Aligned by the mean electrostatic potential, HSE06's valence-band top lies 0.43 eV below r²SCAN's, and its conduction-band bottom 0.04 eV above r²SCAN's, whose gap is 2.10 eV with the supercell's settings. Unless it is said below, a deep level stays put while those edges move, so its depth changes by that edge's shift.", "No negative state was found to be stable in the gap (though the crossing (0/−1) lies only 0.29 eV inside the conduction band).", "At a charge of +1, it has 3 C at 1.55 Å, where Al had 4 C at 1.98 to 2.24 Å (of which 1 C is now 2.75 Å away). At a charge of 0, with one unpaired electron and 60% of the atoms' spin on one C, it has 3 C at 1.60 Å, where Al had 4 C at 1.98 to 2.24 Å (of which 1 C is now 2.75 Å away).", "At a charge of 0 the defect can capture a hole from the valence-band top, which frees 1.70 eV. The atoms then move, by 0.6 amu^½ Å in mass-weighted distance, and give 0.32 eV to phonons, so the emission peaks at 1.38 eV. Of that relaxation, 0.10 eV is the correction for the cell's size, mostly for the ions' polarisation beyond it. The motion and its forces are only those within the cell. By the forces that set off that motion, the phonons' mean energy is 90 meV, and so the Huang–Rhys factor is 3.5. That makes the band 0.40 eV wide at half its height in the cold, and 0.41 eV at 300 K. The two states' parabolas cross 1.5 eV up, which is the classical barrier to capture without light. Any error in HSE06's gap passes into these energies. Stiff modes rule the phonons' mean energy, so the Huang–Rhys factor is a lower bound. In our tests in GaN, this method's emission peaks were 0.15 to 0.9 eV too low.", "At a charge of −1, where it isn't stable, the last carriers may be the band's own, which only so small a cell holds near the defect. Only the nearest neighbours are listed, so longer bonds may be left out. HSE06 often makes so wide a gap too narrow, by a few tenths of an eV or, in the widest, by over 2 eV, so levels may lie further from one edge or both than is given, and one just inside the true gap may be missed. The edges' error also passes into the formation energies of charged states, and of those with a shallow or localised carrier."], "on_the_method": {"known_error": "This sort of defect wasn't checked systematically, but donors' levels deeper than 0.1 eV were 0.4 eV from measured ones on average, and anion vacancies' 0.6 eV; formation energies were 0.5 eV off for Schottky and Frenkel pairs, nearly all in halides, and a like calculation of neutral oxygen vacancies was 0.8 eV off."}}, "run_times": {"this_property": ["Our DFT code, r²SCAN single point (42 atoms, 32 k-points): 20 s on 4 vCPUs (Intel Xeon).", "Our DFT code, HSE06 single point with band energies (42 atoms, 32 k-points, bands at 1 k-point): 2.8 min on 16 vCPUs (Intel Xeon).", "Our DFT code, r²SCAN single point with band energies (42 atoms, 50 k-points, bands at 4 k-points): 18 s on 16 vCPUs (Intel Xeon).", "Our DFT code, r²SCAN DFPT Γ-point phonons, permittivity and Born charges with their ground state (42 atoms, 50 k-points, further k-points of its own for the field's response): 4.0 min on 16 vCPUs (Intel Xeon).", "pydefect, finite-size charge corrections, 14 runs: 2 to 6 s each on 4 vCPUs, summing to 56 s.", "Its runs, timed or not, include those on the perfect crystal, and any on an element, but not those behind its hull of competing phases."]}}